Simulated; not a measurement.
{"formula": "HfTiMoAu", "space_group": "P4mm", "property": "electric field gradients and quadrupole couplings", "method": {"name": "r²SCAN", "program": "dft", "known_error": "These runs use's own PAW data, which differ from the ground state's."}, "notes": ["The gradients are for atoms at rest. Vzz is the tensor's principal value of largest size. A coupling is the size of eQVzz/h, for the isotope's tabulated quadrupole moment Q (Stone, IAEA, INDC(NDS)-0833, 2021).", "Spin–orbit coupling is left out, which can move the gradients at and beside Hf and Au. In our tests it moved some heavy elements' by next to nothing, and Bi's in Bi₂Se₃ by over half."], "caution": "Some of these results are doubtful; see the notes after them.", "structure": {"cell": {"a": 3.308, "c": 6.399}, "sites": [["Hf", "1a", 0, 0, 0], ["Ti", "1a", 0, 0, 0.4668], ["Mo", "1b", 0.5, 0.5, 0.2494], ["Au", "1b", 0.5, 0.5, 0.7271]], "relaxed_in": "r²SCAN", "starting_structure": "a calculated one from the Alexandria database"}, "values": {"sites": {"Hf": {"Vzz_1e21_V_per_m2": 7.74, "asymmetry": 0.0, "isotope": "177Hf", "quadrupole_coupling_size_MHz": 631, "highest_NQR_line_MHz": 135}, "Ti": {"Vzz_1e21_V_per_m2": 1.65, "asymmetry": 0.0, "isotope": "49Ti", "quadrupole_coupling_size_MHz": 9.86, "highest_NQR_line_MHz": 2.11}, "Mo": {"Vzz_1e21_V_per_m2": 10.3, "asymmetry": 0.0, "isotope": "95Mo", "quadrupole_coupling_size_MHz": 5.46, "highest_NQR_line_MHz": 1.64}, "Au": {"Vzz_1e21_V_per_m2": -25.2, "asymmetry": 0.0, "Vzz_axis": "along c (towards a neighbouring Mo)", "isotope": "197Au", "quadrupole_coupling_size_MHz": 333, "highest_NQR_line_MHz": 166}}}, "ground_state": {"method": "r²SCAN", "program": "dft", "energy_above_hull_meV_per_atom": 12, "magnetic_order": "none"}, "notes_on_the_results": {"notes": ["By Löwdin's projections in the DFT code, Au's d orbitals hold 9.53 electrons, and dxy + dx²−y² − (dxz + dyz)/2 − dz² is +0.04, with z along the axis of Vzz. These counts move charge from anions to cations, so they compare only between sites with like neighbours, and to about 0.03 electron. A positive imbalance makes Vzz more positive, but uneven p orbitals, which aren't counted, often outweigh it.", "The gradient at Au is less sure than the known error says. Those of linear gold(I) were 11 to 38% too small, and those of square-planar gold(III) up to 1.9 mm/s off, most of all where the measured one is near zero.", "At Hf, Ti and Mo, a coarser mesh of k-points may change the gradient by up to a quarter, or by 0.04 × 10²¹ V/m² where it is small."]}, "run_times": {"this_property": ["r²SCAN single point with electric field gradients (4 atoms, 13,824 k-points): 9.6 min on 4 vCPUs (Intel Xeon).", "r²SCAN single point with electric field gradients on a coarser k-mesh as a check (4 atoms, 5,776 k-points): 1.7 min on 4 vCPUs (Intel Xeon).", "r²SCAN single point (4 atoms, 3,072 k-points): 37 s on 4 vCPUs (AMD EPYC).", "Together these used 48 vCPU-minutes."]}}